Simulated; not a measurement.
{"formula": "Rb3NpF8", "space_group": "I4/mmm", "property": "orbital make-up of the electronic states", "method": {"name": "r²SCAN+U (U = 1 eV on Np), with Löwdin's projections of the states", "program": "dft", "known_error": "We haven't tested it with a U on an f shell, and without a U another choice of orbitals often changes a share by 10 to 60% of itself, and typically moves a centre by 0.1 eV, or by 0.3 for an early metal's d and 0.7 for a metal's p."}, "notes": ["The DFT code projects the states on free atoms' orbitals, made orthogonal by Löwdin's method, and our own script averages over energy, so counts and shares are approximate.", "A shell's centre is the mean energy of the middle 80% of its filled states, over all its element's atoms, and its marks are the means around their 10% and 90% points. Its count includes its share of the bonds, so a formally empty shell has one too.", "What a shell has below the lowest energy that is counted, as in the 2s bands of N, O and F, is left out, so its count can be short.", "Energies are from the valence-band top, and states are counted down to −12 eV, or −17 for Rb 4p. A shell may have gaps between its marks, so its centre is a mean and needn't be a level. Weight in a distant band can pull a mark far out, and the centre too.", "The U lowers the filled states of the shell that it acts on and raises the empty ones, so these figures depend on its size.", "In reality the 5f states of Np are much changed by spin–orbit coupling and by correlation, which are left out, so their figures are only a rough guide.", "The shares of the highest filled and the lowest empty state are means over any states that are degenerate with them. Those within 0.3 eV can differ, since a flatter band nearby can outweigh that state.", "The rest of the states lies in shells that aren't named, such as most elements' outer s, or in no orbital, as between the atoms. Most metals' empty p shells aren't projected on, so their neighbours' counts and shares take in part of that weight.", "The d shell of Np is wide enough to take in part of the neighbours' states, so its weight in the filled states can be too high.", "These states are calculated without spin–orbit coupling, which would split Rb 4p.", "The remaining notes are on the crystal's structure and ground state.", "The ground state's moments on neptunium are the spins alone, without the orbital moments that spin–orbit coupling brings. The real moments on neptunium, and their order, may be quite different, or they may vanish.", "r²SCAN+U can choose the wrong magnetic order, or give one to a crystal that really has none."], "caution": "The crystal's structure or ground state is in some doubt; see the notes after the results.", "structure": {"cell": {"a": 6.165, "c": 12.08}, "sites": [["Rb", "2a", 0, 0, 0], ["Rb", "4d", 0, 0.5, 0.25], ["Np", "2b", 0, 0, 0.5], ["F", "16m", 0.2058, 0.2058, 0.3957]], "relaxed_in": "r²SCAN+U (U = 1 eV on Np)", "starting_structure": "a calculated one from the Alexandria database"}, "values": {"filled_shells": {"Rb 4p": {"electrons_per_atom": 6.0, "centre_eV": -7.6, "lower_mark_eV": -7.8, "upper_mark_eV": -7.2}, "Np 6d": {"electrons_per_atom": 1.2, "centre_eV": -3.47, "lower_mark_eV": -3.8, "upper_mark_eV": -3.2}, "Np 5f": {"electrons_per_atom": 3.3, "centre_eV": -1.35, "lower_mark_eV": -3.0, "upper_mark_eV": 0.0}, "F 2p": {"electrons_per_atom": 5.5, "centre_eV": -2.24, "lower_mark_eV": -3.5, "upper_mark_eV": -1.2}}, "shares_within_0.3_eV_of_the_valence_band_top_percent": {"Np 5f": 76, "F 2p": 23, "the rest": 2}, "shares_within_0.3_eV_of_the_conduction_band_bottom_percent": {"Np 5f": 89, "F 2p": 10, "the rest": 1}, "shares_of_the_highest_filled_state_percent": {"Np 5f": 74, "F 2p": 24, "the rest": 2}, "shares_of_the_lowest_empty_state_percent": {"Np 5f": 90, "F 2p": 9, "the rest": 2}, "other_spins_edge_below_the_valence_band_top_eV": 1.03, "other_spins_edge_above_the_conduction_band_bottom_eV": 1.32, "top_and_bottom_have_opposite_spins": false}, "ground_state": {"method": "r²SCAN+U", "program": "dft", "energy_above_hull_meV_per_atom": 0, "magnetic_order": "ferromagnetic", "kind_of_order_is_decided_in_this_method": false}, "notes_on_the_results": {"notes": ["The highest energy at which Rb 4p holds most of the states is −7.42 eV, and the next band begins 3.70 eV above that.", "The remaining notes are on the crystal's structure and ground state.", "The magnetic order is undecided, since the lowest states are too close to rank with confidence.", "The electrons with a U may settle in several states, and this is the lowest that a search found in this cell."]}, "run_times": {"this_property": ["r²SCAN+U single point with density of states (12 atoms, 5×5×5 k-mesh, 10×10×10 k-mesh for the density of states, spin-polarised): 24 s on 16 vCPUs (AMD EPYC)."]}}